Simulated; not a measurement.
{"material": "Fm-3m Co(111) on P-3m1 Sb₂Te(0001)", "family": "joints between two conductors", "design": {"substrate": "Sb2Te", "film": "Co Fm-3m", "fit": 1}, "method": "One abrupt interface between two stoichiometric slabs in vacuum, at 0 K, with the film strained to the substrate. Indices are on the axes of each space group's standard setting. Each crystal was relaxed beforehand in r²SCAN+rVV10 in VASP. The learned potential PET-MAD ranked its faces and endings, and with D3 chose the arrangement, and but for magnetic metals and some other magnets set the film's thinning and inner displacements and each slab's far face, which DFT holds as they are. r²SCAN+rVV10 in our DFT code (PAW, 480 eV, dipole correction) relaxed up to 6 Å on each side of the interface, and the same atoms of each slab alone, for up to three pairs of endings. The values are those of the pair with the highest work of separation less the cost of its two cuts, which is the potential's less what the bare slabs gain in DFT.", "check_against_measurements": {"summary": "The works were compared with published values for 30 pairs. The 6 pairs of solid elements, whose values rest on estimated surface energies, were 0.27 J/m² off (root mean square), but the 24 of a metal on a carbide, nitride or boride, mostly measured as liquid drops and then raised by 28% (the median by which the solid metals' calculated surface energies exceed their liquids' measured surface tensions), were 1.3 J/m² too high on average, and their differences hardly beat predicting none (1.15 against 1.26 J/m²). The work functions of 41 faces, nearly all of elements, were 0.31 eV off, and 0.11 eV too low on average. Works between other compounds, and the distance, are unchecked. About a fifth of the library was added after this comparison: most of its magnets, ordered alloys and semimetals, every crystal of over 24 atoms, and those with Pr, Nd or a noble gas.", "properties": {"work of separation": {"bar": "missed, with an error in a change of 1.18 J/m², against a bar of 0.45 and 1.44 for predicting no change", "least_change_taken_as_resolved": "1.45 J/m²"}, "contact potential": {"bar": "missed, with an error in a change of 0.41 eV, against a bar of 0.30 and 0.82 for predicting no change", "least_change_taken_as_resolved": "0.45 eV"}}}, "warnings": ["Nothing tests how far the two crystals would react in time, or whether this interface could be grown. Other faces, endings or oxygen contents can give very different values."], "caution": "Some of these results are doubtful; see the notes after them.", "substrate": {"formula": "Sb2Te", "space_group": "P-3m1", "lattice_lengths_A": [4.316, 4.316, 17.768], "face": "(0001)", "cells_in_the_ending": 1, "outer_planes_before_relaxing": "Sb, Sb at 1.5 Å", "on_the_relaxed_bare_face": "each element's outermost atom lies at a depth of 0.0 Å for Sb and 7.9 Å for Te", "bare_work_function_eV": 4.34}, "film": {"formula": "Co", "space_group": "Fm-3m", "lattice_lengths_A": [3.502, 3.502, 3.502], "face": "(111)", "cells_in_the_ending": 1, "outer_planes_before_relaxing": "Co, Co at 2.0 Å", "note": "The lattice lengths are the unstrained crystal's, and the bare levels the strained film's.", "bare_work_function_eV": 5.16}, "fit": "3 cells of Co(111) on 1 of Sb₂Te(0001), with [11-2] along [11-20], in 16.1 Å² and 27 atoms; the film is strained by +0.6% and +0.6% in the plane and −0.7% along its normal", "values": {"work_of_separation_J_per_m2": 1.62, "shortest_distance_across_A": 2.63, "contact_potential_eV": 0.82}, "standard_errors": {"contact_potential_eV": 0.07}, "definitions": {"work_of_separation_J_per_m2": "The energy to part the interface into two relaxed slabs, with the film still strained.", "shortest_distance_across_A": "The shortest distance between an atom of the substrate and one of the film.", "contact_potential_eV": "The film's work function less the substrate's, on the bare faces that join.", "standard_errors": "Rough allowances for tied endings, a field in a slab, charge in r²SCAN's bands or a semimetal's gap on the k-mesh. They aren't statistical, and leave out the method's own error."}, "search": ["the learned potential PET-MAD, with D3's dispersion, relaxed 32 placings of 2 pairs of endings, and has a work of separation of 2.33 J/m² for this one", "Sb₂Te ends, before relaxing and in one cell of its face, in Sb, Sb at 1.5 Å", "the potential has no spin, and was given Ni in place of Co", "in the search, ferromagnetic Co kept its bulk's structure throughout"], "other_endings": ["in the same DFT with Sb₂Te ending in Te, Sb at 1.7 Å, which ranks 0.23 J/m² behind: contact potential +0.75 eV and work of separation 1.39 J/m², with a bare work function of 4.41 eV for Sb₂Te and Co–Te nearest across (its joined cell's furthest atom, of Sb, moved 0.09 Å)"], "bonding": "shortest distance across 2.63 Å (Co–Sb, the film's atom first); contacts within 1.17 times their covalent radii and 0.7 Å of both atoms' shortest: Co–Sb 18.6 per nm² at 2.63–2.64 Å", "structure": {"cell_A": [[4.316, 0.0, 0.0], [-2.158, 3.738, 0.0], [0.0, 0.0, 40.32]], "symbols": "Te Sb Te Sb Te Sb Sb Sb Sb Co Co Co Co Co Co Co Co Co Co Co Co Co Co Co Co Co Co", "substrate_atoms": 9, "positions_from_the_learned_potential_A": [[0.0, 2.49, 6.58], [2.16, 1.25, 8.26], [0.0, 0.0, 10.23], [0.0, 2.49, 12.15], [2.16, 1.25, 13.84], [0.0, 0.0, 16.39], [0.0, 2.49, 17.94], [2.16, 1.24, 20.03], [2.15, 3.73, 21.64], [-0.73, 3.73, 33.74], [-0.01, 2.48, 31.73], [0.71, 3.73, 29.72], [-0.73, 3.73, 27.71], [-0.01, 2.48, 25.7], [0.71, 3.73, 23.69], [3.58, 1.24, 33.74], [2.14, 3.73, 31.73], [0.71, 1.24, 29.72], [3.58, 1.24, 27.71], [2.14, 3.73, 25.7], [0.71, 1.24, 23.69], [1.42, 2.48, 33.74], [2.14, 1.24, 31.73], [2.86, 2.48, 29.72], [1.42, 2.48, 27.71], [2.14, 1.24, 25.7], [2.86, 2.48, 23.69]], "relaxed_positions_A": [[0.0, 2.49, 6.58], [2.16, 1.25, 8.26], [0.0, 0.0, 10.23], [0.0, 2.49, 12.15], [2.16, 1.25, 13.84], [0.0, 0.0, 16.39], [0.01, 2.48, 17.93], [2.15, 1.23, 19.99], [2.17, 3.72, 21.56], [-0.73, 3.74, 33.77], [-0.01, 2.49, 31.76], [0.71, 3.74, 29.75], [-0.73, 3.73, 27.75], [-0.01, 2.48, 25.73], [0.69, 3.73, 23.75], [3.59, 1.25, 33.77], [2.15, 3.74, 31.76], [0.71, 1.25, 29.75], [3.59, 1.24, 27.75], [2.14, 3.73, 25.72], [0.71, 1.25, 23.76], [1.43, 2.49, 33.77], [2.15, 1.25, 31.76], [2.87, 2.49, 29.75], [1.43, 2.49, 27.75], [2.14, 1.24, 25.73], [2.88, 2.47, 23.76]], "largest_force_eV_per_A": 0.031}, "notes_on_the_results": {"warnings": ["Sb₂Te has few states at its Fermi level, which its faces, strain or doping can therefore move, and it's calculated without spin–orbit coupling. On this k-mesh its slab shows a gap of 0.13 eV, within which that level is unsure, and the standard errors allow half of it."]}, "run_times": ["structure search with the learned potential PET-MAD and D3 (27 atoms): 47 s on 16 vCPUs (Intel Xeon).", "r²SCAN+rVV10 relaxation of a slab in our DFT code, 5 runs (9 to 27 atoms): 23 to 173 s each on 16 vCPUs (AMD EPYC, Intel Xeon).", "r²SCAN+rVV10 single point of a slab in our DFT code, 5 runs (9 to 27 atoms): 30 to 731 s each on 16 vCPUs (AMD EPYC, Intel Xeon)."]}